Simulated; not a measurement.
{"formula": "RbTlNiCl6", "space_group": "P312", "property": "magnetic ground state among collinear orders", "method": {"name": "r²SCAN+U+rVV10 (U = 2.4 eV on Ni)", "program": "dft", "known_error": "On oxides and halides with a U in our tests, it told rightly whether a magnet has a net moment or is an antiferromagnet in 158 of 184, missed measured ordered moments by 0.3 μB on average, and gave an order to 10 of 11 that really have none. Its competing phases and elements may have used any of our builds. Put on one zero, their energies agreed within 0.13 meV per atom in nine of ten, but about one magnetic run in fifty ended in another state."}, "notes": ["The moments are spins alone, and a site's is that within a sphere whose radius is about 0.4 of its atom's shortest bond.", "The values with spin–orbit coupling rest on a further run, with no atom moved and the spins started along c. All the others leave it out.", "In our tests on five chlorides and bromides, the gap in r²SCAN with a U was up to 1.5 eV too narrow."], "caution": "Some of these results are doubtful; see the notes after them.", "structure": {"cell": {"a": 6.475, "c": 7.246}, "sites": [["Rb", "1a", 0, 0, 0], ["Tl", "1d", "1/3", "2/3", 0.5], ["Ni", "1f", "2/3", "1/3", 0.5], ["Cl", "6l", 0.3767, 0.0218, 0.3031]], "relaxed_in": "r²SCAN+U+rVV10 (U = 2.4 eV on Ni)", "starting_structure": "a calculated one from the Alexandria database"}, "values": {"magnetic_order": "ferromagnetic", "kind_of_order_is_decided_in_this_method": false, "net_moment_μB_per_formula_unit": 2.0, "magnetisation_T": 0.089, "site_moments_μB": {"Ni": 1.69, "Cl": 0.04}, "with_spin_orbit": {"sizes_of_spin_moments_μB": {"Ni": 1.69}, "net_spin_moment_μB_per_formula_unit": 2.0}, "without_it_on_the_same_k_points": {"sizes_of_spin_moments_μB": {"Ni": 1.69}, "net_spin_moment_μB_per_formula_unit": 2.0}, "list_of_orders": [{"order": "spins opposed in 2/3 of the Ni–Ni pairs at 6.47 Å and none at 7.25 Å", "energy_meV_per_magnetic_atom": -0.2}, {"order": "spins opposed in 2/3 of the Ni–Ni pairs at 6.47 Å and all at 7.25 Å", "energy_meV_per_magnetic_atom": -0.2}, {"order": "spins opposed in none of the Ni–Ni pairs at 6.47 Å and all at 7.25 Å", "energy_meV_per_magnetic_atom": 0.0}, {"order": "parallel spins", "energy_meV_per_magnetic_atom": 0}]}, "ground_state": {"method": "r²SCAN+U+rVV10", "program": "dft", "energy_above_hull_meV_per_atom": 27}, "notes_on_the_results": {"notes": ["By their coarse meshes of k-points, the list's energies can be several meV off.", "The lowest orders that were compared lie within 1 meV per magnetic atom of each other, so in this method the crystal would order only below about 10 K, if at all, unless other pairs of spins couple more strongly.", "The magnetic order is undecided, since the lowest states are too close to rank with confidence. One of them has opposed spins and no net moment, and the values are for another.", "No state is clearly lower than this one, of those found from five collinear starts. The list's distances and energies, per Ni, are from rougher runs with fewer k-points, on the structure relaxed from parallel spins. With the full k-points, and relaxed only where that promised a gain, the best other state lies 0.2 meV per Ni lower. That is so slight that parallel spins are shown by convention. The gap depends on the order: in r²SCAN+U+rVV10 and on the same k-points, another state, with opposed spins and no net moment, has a gap that is 0.06 eV wider. The list leaves out the state without moments, which lies at +2390."]}}